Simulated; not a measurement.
{"formula": "CaMnCmTiO6", "space_group": "Pc", "property": "magnetic ground state among collinear orders", "method": {"name": "r²SCAN+U (U = 1.7 eV on Mn and 1.4 eV on Ti)", "program": "dft", "known_error": "On oxides and halides with a U in our tests, it told rightly whether a magnet has a net moment or is an antiferromagnet in 158 of 184, missed measured ordered moments by 0.3 μB on average, and gave an order to 10 of 11 that really have none."}, "notes": ["The moments are spins alone, and a site's is that within a sphere whose radius is about 0.4 of its atom's shortest bond.", "A label such as O3 counts that element's sites, in the structure's order.", "The values with spin–orbit coupling rest on a further run, with no atom moved and the spins started along c. All the others leave it out.", "Nearly all the compounds of Cm from which the hull is built are copies of like elements' compounds, so a missing competing phase is likelier than usual.", "In our tests on oxides, the gap in r²SCAN with a U missed measured ones by 0.5 eV on average, and was about as often too wide as too narrow."], "caution": "Some of these results are doubtful; see the notes after them.", "structure": {"cell": {"a": 5.443, "b": 5.638, "c": 9.244, "beta": 125.62}, "sites": [["Ca", "2a", 0, 0.1991, 0], ["Mn", "2a", 0.2626, 0.2451, 0.7508], ["Cm", "2a", 0.5229, 0.3086, 0.5005], ["Ti", "2a", 0.7608, 0.2429, 0.2494], ["O", "2a", 0.1037, 0.2229, 0.5059], ["O", "2a", 0.4198, 0.2719, 0.9949], ["O", "2a", 0.517, 0.0584, 0.2968], ["O", "2a", 0.6039, 0.4629, 0.7956], ["O", "2a", 0.9101, 0.0425, 0.7056], ["O", "2a", 0.9985, 0.4445, 0.2053]], "relaxed_in": "r²SCAN+U (U = 1.7 eV on Mn and 1.4 eV on Ti)", "starting_structure": "a guess, made by putting other elements into another crystal's structure, with its cell estimated from like compounds, by learned potentials and a fit to DFT's volumes"}, "values": {"magnetic_order": "ferrimagnetic", "kind_of_order_is_decided_in_this_method": true, "net_moment_μB_per_formula_unit": 3.0, "magnetisation_T": 0.3, "site_moments_μB": {"Mn": -3.28, "Cm": 6.38, "Ti": -0.04, "O3": -0.03, "O6": -0.03}, "with_spin_orbit": {"sizes_of_spin_moments_μB": {"Mn": 3.28, "Cm": 6.2}, "net_spin_moment_μB_per_formula_unit": 2.83}, "without_it_on_the_same_k_points": {"sizes_of_spin_moments_μB": {"Mn": 3.28, "Cm": 6.38}, "net_spin_moment_μB_per_formula_unit": 3.0}, "list_of_orders": [{"order": "the ground state's order (spins opposed in all of the Cm–Mn pairs at 3.14 Å, all at 3.29 Å, all at 3.36 Å, all at 3.64 Å, none of the Cm–Cm pairs at 5.10 Å and none at 5.13 Å)", "energy_meV_per_magnetic_atom": -19.6}, {"order": "spins opposed in all of the Cm–Mn pairs at 3.14 Å, all at 3.29 Å, all at 3.36 Å, none at 3.64 Å, none of the Cm–Cm pairs at 5.10 Å and none at 5.13 Å", "energy_meV_per_magnetic_atom": -16.3}, {"order": "spins opposed in all of the Cm–Mn pairs at 3.14 Å, all at 3.29 Å, none at 3.36 Å, all at 3.64 Å, all of the Cm–Cm pairs at 5.10 Å and none at 5.13 Å", "energy_meV_per_magnetic_atom": -16.1}, {"order": "spins opposed in all of the Cm–Mn pairs at 3.14 Å, none at 3.29 Å, none at 3.36 Å, all at 3.64 Å, all of the Cm–Cm pairs at 5.10 Å and all at 5.13 Å", "energy_meV_per_magnetic_atom": -12.3}, {"order": "parallel spins", "energy_meV_per_magnetic_atom": 0}]}, "ground_state": {"method": "r²SCAN+U", "program": "dft", "energy_above_hull_meV_per_atom": 26}, "notes_on_the_results": {"notes": ["By their coarse meshes of k-points, the list's energies can be several meV off.", "Spins are opposed in all of the Cm–Mn pairs at 3.14 Å and in all at 3.29 Å. The pairs that O bridges at over 140° are Cm–O–Cm at 5.10 Å (160°) and 5.13 Å (159°), all parallel.", "This is the lowest state found from 18 collinear starts. The list's distances and energies, per Mn or Cm atom, are from rougher runs with fewer k-points, on the structure relaxed from parallel spins. With the full k-points, and relaxed only where that promised a gain, this state lies 19.6 meV per Mn or Cm atom below parallel spins. Relaxing this order promised next to no gain, so its structure is the one to which the parallel start relaxed. In rougher runs, whose k-points may differ, another magnetic order lies only 3.4 meV per Mn or Cm atom above the one that is given, and has a gap in r²SCAN+U that is about 0.8 eV wider. The list leaves out further states, from −15.1 up.", "The electrons with a U may settle in several states, and this is the lowest that a search found in this cell."]}}